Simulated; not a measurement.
{"formula": "Ce3In5", "space_group": "Cmcm", "property": "relaxed structure and formation energy", "method": {"name": "r²SCAN", "program": "dft", "known_error": "On alloys and other crystals with few anions or none in our tests, it missed measured formation enthalpies by 0.05 eV per atom and volumes by 1.5% on average."}, "notes": ["A learned potential took the relaxation's first steps, and DFT finished it. No distortion of lower symmetry was looked for, except any that an order of spins or orbitals brings, so the crystal may be unstable against one.", "The hull is built from a list of measured and predicted phases of these elements, in the same method. Most of those were relaxed by a learned potential and then loosely by DFT, which in a few left the potential's cell as it was.", "The states at the Fermi level are averaged over about 0.1 eV.", "A label such as Ce1 counts that element's sites, in the structure's order.", "The formation energy is relative to fcc Ce and tetragonal In.", "Our list of phases has no other structure of this formula, so none was compared.", "r²SCAN leaves the 4f electron of trivalent Ce at the Fermi level, which can make an insulator a metal. A partly filled 4f shell has several states in r²SCAN, and a calculation can end in one that is up to 0.1 eV per atom above the lowest.", "r²SCAN can give a metal moments that are too large, or that the real one lacks, and can choose the wrong order.", "The moment on Ce is the spin alone, without the orbital moment, which opposes the spin and is usually larger."], "structure": {"cell": {"a": 10.267, "b": 8.393, "c": 10.545}, "sites": [["Ce", "4c", 0, 0.126, 0.25], ["Ce", "8e", 0.2937, 0, 0], ["In", "4c", 0, 0.5102, 0.25], ["In", "8f", 0, 0.1969, 0.5517], ["In", "8g", 0.2115, 0.7852, 0.25]], "relaxed_in": "r²SCAN", "before_relaxation": {"source": "a calculated one from the Open Quantum Materials Database", "space_group": "Cmcm", "cell": {"a": 10.324, "b": 8.388, "c": 10.63}, "sites": [["Ce", "4c", 0, 0.1302, 0.25], ["Ce", "8e", 0.2964, 0, 0], ["In", "4c", 0, 0.5133, 0.25], ["In", "8f", 0, 0.192, 0.5502], ["In", "8g", 0.2111, 0.7876, 0.25]]}}, "values": {"formation_energy_eV_per_atom": -0.597, "energy_above_hull_meV_per_atom": 0, "cohesive_energy_eV_per_atom": 3.59, "band_gap_eV": 0.0, "states_at_fermi_level_per_eV_per_atom": 0.8, "unenhanced_sommerfeld_coefficient_mJ_per_K2_per_mol_of_atoms": 1.88, "density_g_per_cm3": 7.27, "volume_Å3_per_atom": 28.39, "magnetic_order": "ferrimagnetic", "kind_of_order_is_decided_in_this_method": true, "dimensions_of_bonding": 3, "is_polar": false, "nearest_neighbours_Å": {"In–In": 3.02, "Ce–In": 3.22}, "neighbours": {"Ce1": "9 In at 3.22 to 3.59 Å", "Ce2": "10 In at 3.30 to 3.56 Å", "In1": "6 In (2 at 3.17, 2 at 3.23 and 2 at 3.51 Å) and 5 Ce (1 at 3.22 and 4 at 3.38 Å)", "In2": "4 In (2 at 3.02, 1 at 3.23 and 1 at 3.48 Å) and 6 Ce at 3.24 to 3.48 Å", "In3": "4 In (2 at 3.02, 1 at 3.17 and 1 at 3.51 Å) and 6 Ce at 3.25 to 3.59 Å"}, "lowest_mixture_of_other_formulas": [{"formula": "CeIn2", "space_group": "Imma", "share_of_atoms": 0.75, "formation_energy_eV_per_atom": -0.584, "structure_is_by_analogy": true}, {"formula": "CeIn", "space_group": "Cmmm", "share_of_atoms": 0.25, "formation_energy_eV_per_atom": -0.544, "structure_is_by_analogy": true}], "energy_above_that_mixture_meV_per_atom": -23}, "notes_on_the_results": {"notes": ["The relaxed crystal is itself among the listed phases, one built by analogy with a form of Sm₃In₅."]}, "run_times": {"relaxation_and_ground_state": ["r²SCAN single point, 2 runs (16 atoms): 86 s (108 k-points, light settings) and 3.1 min (32 k-points, spin-polarised) on 4 vCPUs (AMD EPYC).", "r²SCAN single point, 27 runs (spin-polarised): from 2.0 min (16 atoms, 108 k-points, light settings) to 60 min (16 atoms, 192 k-points) on 16 vCPUs (AMD EPYC), summing to 5.3 h.", "r²SCAN single point, 2 runs (16 atoms, 192 k-points, spin-polarised): 18 to 20 min each on 32 vCPUs (AMD EPYC).", "r²SCAN relaxation, with its SCF unconverged, 3 runs (16 atoms, spin-polarised): from 5.0 min (96 k-points) to 18 min (192 k-points) on 16 vCPUs (AMD EPYC), summing to 31 min.", "r²SCAN relaxation, 2 runs (16 atoms, spin-polarised): 8.6 min (192 k-points, 5 steps) and 31 min (96 k-points, 6 steps) on 16 vCPUs (AMD EPYC).", "r²SCAN relaxation, 5 runs (16 atoms, 192 k-points, spin-polarised): from 15 min (5 steps) to 44 min (8 steps) on 32 vCPUs (AMD EPYC), summing to 2.7 h.", "r²SCAN single point with band energies (16 atoms, 192 k-points, bands at 109 k-points, spin-polarised): 4.4 min on 16 vCPUs (AMD EPYC).", "Together these used 212 vCPU-hours."]}}